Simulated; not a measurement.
{"material": "amorphous Co₆₉Y₂₄B₇", "nominal_atomic_percent": {"B": 7.0, "Co": 69.0, "Y": 24.0}, "how_its_cells_were_made": "The learned potential PET-OMat-S 1.0 cooled 4 melts of about 100 atoms (starting temperature 3300 to 3600 K) at 90 to 99 K/ps, with its pressure corrected to DFT's, to 45% of their starting temperature, and then to 300 K in a few ps. VASP, in r²SCAN at one k-point, with collinear spin from a ferromagnetic start, then relaxed each glass's atoms and volume at 0 K. So fast a quench leaves more disorder than a real glass has, and the composition may really crystallise or unmix.", "cell": "Number 4 of 4. One cell's values scatter about the glass's.", "atoms_in_the_cell": {"B": 7, "Co": 69, "Y": 24}, "structure": {"method": "A learned potential's quench, relaxed in r²SCAN by VASP.", "cubic_cell_side_angstrom": 11.541, "positions_angstrom": {"B": [[5.5, 7.5, 7.39], [5.81, 9.67, 10.47], [9.07, 10.34, 1.01], [2.72, 6.93, 8.66], [4.94, 10.9, 1.55], [10.23, 5.82, 4.09], [2.51, 1.45, 6.55]], "Co": [[7.75, 5.13, 3.57], [8.99, 6.18, 7.55], [0.28, 3.12, 9.15], [7.07, 7.42, 3.95], [5.95, 9.21, 1.04], [5.44, 11.52, 11.14], [3.8, 6.5, 7.08], [6.87, 6.84, 1.6], [10.47, 10.52, 11.04], [7.11, 11.22, 1.41], [9.69, 4.57, 5.76], [5.28, 1.27, 1.88], [10.6, 10.82, 7.03], [11.0, 0.43, 4.76], [9.18, 0.89, 0.66], [3.66, 9.48, 2.15], [7.36, 4.65, 8.85], [0.38, 5.04, 4.87], [4.69, 8.03, 9.15], [7.92, 8.99, 2.17], [7.08, 7.02, 8.69], [4.14, 10.59, 9.39], [3.85, 9.43, 4.42], [9.76, 3.94, 3.46], [2.57, 8.64, 9.85], [7.13, 5.71, 10.91], [0.02, 5.45, 10.29], [5.18, 5.66, 3.73], [4.64, 2.4, 0.02], [7.06, 1.64, 0.06], [11.16, 5.11, 7.83], [3.86, 1.41, 9.75], [7.59, 1.66, 2.66], [1.47, 6.42, 6.83], [10.28, 8.93, 2.1], [3.57, 0.24, 3.1], [5.07, 7.59, 5.36], [6.16, 7.71, 10.82], [8.73, 5.3, 0.9], [10.08, 1.63, 2.99], [1.0, 1.13, 2.5], [8.09, 3.44, 10.68], [8.81, 6.7, 5.19], [9.44, 10.06, 8.99], [9.17, 8.44, 7.44], [8.96, 3.13, 1.39], [3.58, 11.47, 5.43], [2.43, 2.47, 8.33], [10.92, 6.82, 6.04], [0.35, 8.95, 6.18], [9.16, 3.7, 7.84], [7.78, 10.57, 10.74], [7.2, 7.86, 6.34], [1.88, 4.98, 8.63], [9.4, 5.39, 9.75], [11.43, 2.85, 1.51], [10.96, 11.22, 1.77], [11.45, 1.17, 11.43], [0.33, 2.94, 3.89], [9.1, 6.92, 2.67], [3.95, 9.39, 11.41], [1.23, 11.23, 6.22], [11.22, 7.55, 3.74], [3.87, 0.48, 7.63], [1.93, 6.53, 10.5], [8.9, 11.21, 2.93], [5.14, 7.94, 2.95], [2.06, 1.44, 4.58], [10.44, 3.5, 11.01]], "Y": [[3.98, 6.69, 0.82], [2.63, 0.25, 0.49], [2.02, 3.5, 11.08], [8.96, 7.96, 11.12], [9.48, 1.23, 9.32], [0.06, 2.46, 6.61], [8.62, 1.72, 5.41], [1.17, 11.43, 8.98], [6.22, 10.44, 4.03], [4.64, 5.03, 9.34], [5.28, 2.13, 4.6], [1.23, 10.09, 3.7], [6.21, 2.01, 8.64], [9.43, 9.39, 4.85], [3.09, 9.13, 7.06], [2.45, 6.92, 4.2], [1.03, 8.75, 0.6], [6.6, 5.09, 6.21], [6.19, 4.04, 1.51], [11.52, 5.59, 1.69], [0.0, 7.92, 8.78], [2.91, 3.35, 2.64], [2.97, 4.05, 6.08], [6.61, 10.01, 7.96]]}}, "density": {"method": "The volume that VASP's r²SCAN gave after the learned potential's quench.", "known_error": "Against 31 measured amorphous metals it was 3% high on average, and its root-mean-square error in a change was 9%.", "g_per_cm3": 6.78}}